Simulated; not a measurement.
{"formula": "ThSiTe", "space_group": "I4/mmm", "property": "surface energy and work function", "of": {"face": "(0 0 1)", "termination": "Te, with Th at 1.26 Å beneath it as cut"}, "method": {"name": "r²SCAN+rVV10 on a slab", "program": "dft", "known_error": "In our r²SCAN tests, work functions were 0.2 eV too low on average and up to 0.7 (37 faces of 16 crystals), and five elements' mean surface energies within 21% of measurement; compounds' are untested."}, "notes": ["The surface stress is rough: in our test on one face of a metal, it went from 0.8 to 1.9 N/m with the mesh and the thickness.", "The cut breaks 11.6 Th–Te (3.51 Å) bonds per nm², for the two new faces together.", "The slab is bare and stoichiometric. A learned potential (PET-OMat) chose its cut and starting positions, from which r²SCAN+rVV10 relaxed it, with its middle held. A reconstruction may have been missed, and no other thickness was tried.", "The values leave out spin–orbit coupling.", "The remaining notes are on the crystal's structure and ground state.", "A real form can lie above another if it is made at high pressure or temperature. DFT can also misrank two forms, as r²SCAN puts rutile above anatase, and hcp Co above bcc."], "caution": "Some of these results are doubtful; see the notes after them.", "values": {"surface_energy_J_per_m2": 0.38, "work_function_eV": 5.09, "tensile_surface_stress_averaged_over_directions_N_per_m": 2.4, "outer_atoms_move_out_from_slab_middle_A": {"Te": 0.12}}, "structure": {"cell": {"a": 4.155, "c": 18.462}, "sites": [["Th", "4e", 0, 0, 0.1206], ["Si", "4c", 0, 0.5, 0], ["Te", "4e", 0, 0, 0.3109]], "relaxed_in": "r²SCAN+rVV10", "starting_structure": "a calculated one from the Materials Project", "slab": {"atoms": 12, "thickness_A": 18.5, "surface_cell": {"a": 4.15, "b": 4.15, "gamma": 90.0}}}, "ground_state": {"method": "r²SCAN+rVV10", "program": "dft", "energy_above_hull_meV_per_atom": 30, "magnetic_order": "none"}, "notes_on_the_results": {"notes": ["Relaxed in a learned potential, the crystal itself gains a little by distorting, which may have lowered this surface energy by up to 0.03 J/m².", "The atoms of so soft a crystal can stay where the learned potential left them, with forces under the limit, so the outer atoms' moves are unsure.", "The remaining notes are on the crystal's structure and ground state.", "The crystal lies 30 meV per atom above another structure of this formula, one from our own calculations in space group Imm2."]}, "run_times": {"this_property": ["The learned potential PET-OMat, first guess at the structure, which DFT may not use (6 atoms): 10 s on 4 vCPUs (AMD EPYC).", "The learned potential PET-OMat, screening and relaxations of candidate slabs, 2 runs (at most 112 atoms): 31 s (1 face) and 95 s (12 faces) on 16 vCPUs.", "r²SCAN+rVV10 relaxation in a fixed cell (12 atoms, 81 k-points, cell with vacuum, 5 steps): 22 s on 4 vCPUs (AMD EPYC 9R45).", "r²SCAN+rVV10 relaxation in a fixed cell (30 atoms, 21 k-points, cell with vacuum, 4 steps): 64 s on 16 vCPUs (Intel Xeon).", "r²SCAN+rVV10 single point, 2 runs: 35 s (12 atoms, 169 k-points, cell with vacuum) and 55 s (6 atoms, 1,352 k-points) on 4 vCPUs (Intel Xeon).", "r²SCAN+rVV10 single point, 2 runs: 53 s (6 atoms, 1,550 k-points) and 94 s (30 atoms, 50 k-points, cell with vacuum) on 16 vCPUs (Intel Xeon).", "Together these used 98 vCPU-minutes.", "These runs were for 2 cuts of its faces together."]}}